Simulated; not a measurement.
{"formula": "Ba3Sr3As4P2", "space_group": "P-62m", "property": "infrared spectrum", "method": {"name": "r²SCAN+rVV10, from the harmonic vibrations at Γ and the Born charges, with the response to a field in r²SCAN", "program": "dft", "known_error": "In our tests of r²SCAN on 200 measured infrared and Raman lines of 41 crystals, half of the frequencies were within 1.6% and nine in ten within 7%, soft ones worst, but no intensity was compared with a measurement."}, "notes": ["By symmetry, the optical modes are 4A1′ + 5E″, seen in Raman spectra alone; 3A2″, seen in infrared spectra alone; 6E′, seen in both Raman and infrared spectra; and A1″ + 3A2′, seen in neither.", "Only a few kinds of bond are examined in naming a mode's motion, so it may also stretch others.", "The lines are at their harmonic, transverse frequencies. Stability away from Γ wasn't calculated. Intensities are areas, averaged over directions and for a mole of the formula as it's written. A relative one has the largest as 100, and is null where symmetry forbids the line. Brackets give the direction of the field that is absorbed. Only the main shares of the kinetic energy are given."], "caution": "The crystal's structure or ground state is in some doubt; see the notes after the results.", "structure": {"cell": {"a": 8.37, "c": 6.387}, "sites": [["Ba", "3f", 0.3568, 0, 0], ["Sr", "3g", 0.6979, 0, 0.5], ["As", "4h", "1/3", "2/3", 0.3048], ["P", "2e", 0, 0, 0.1809]], "relaxed_in": "r²SCAN+rVV10", "starting_structure": "a calculated one from the Open Quantum Materials Database"}, "values": {"infrared_active_lines": 9, "strongest_line_cm-1": 199, "its_intensity_km_per_mol": 729, "total_intensity_km_per_mol": 2466, "highest_polar_longitudinal_frequency_cm-1": 224, "lines": [{"frequency_cm-1": 77, "symmetry": "E″", "relative_intensity": null, "raman_active": true, "kinetic_energy": "Ba 69%, As 24%"}, {"frequency_cm-1": 88, "symmetry": "E″", "relative_intensity": null, "raman_active": true, "kinetic_energy": "As 58%, Sr 35%", "motion": "turns As₂ groups"}, {"frequency_cm-1": 88, "symmetry": "A2′", "relative_intensity": null, "raman_active": false, "kinetic_energy": "Ba 74%, Sr 23%"}, {"frequency_cm-1": 90, "symmetry": "E′ (⊥ c)", "relative_intensity": 0, "raman_active": true, "kinetic_energy": "Ba 72%, As 17%"}, {"frequency_cm-1": 92, "symmetry": "A1′", "relative_intensity": null, "raman_active": true, "kinetic_energy": "Ba 73%, Sr 26%"}, {"frequency_cm-1": 94, "symmetry": "A1″", "relative_intensity": null, "raman_active": false, "kinetic_energy": "As 100%", "motion": "shifts As₂ groups"}, {"frequency_cm-1": 97, "symmetry": "E′ (⊥ c)", "relative_intensity": 0, "raman_active": true, "kinetic_energy": "Sr 52%, Ba 41%"}, {"frequency_cm-1": 106, "symmetry": "A2″ (∥ c)", "relative_intensity": 33, "raman_active": false, "kinetic_energy": "As 68%", "motion": "shifts As₂ groups"}, {"frequency_cm-1": 107, "symmetry": "E′ (⊥ c)", "relative_intensity": 6, "raman_active": true, "kinetic_energy": "Sr 40%, As 30%, Ba 29%"}, {"frequency_cm-1": 107, "symmetry": "E″", "relative_intensity": null, "raman_active": true, "kinetic_energy": "As 61%, Sr 21%, Ba 17%", "motion": "turns As₂ groups"}, {"frequency_cm-1": 120, "symmetry": "E″", "relative_intensity": null, "raman_active": true, "kinetic_energy": "As 57%, Sr 37%", "motion": "turns As₂ groups"}, {"frequency_cm-1": 128, "symmetry": "A2″ (∥ c)", "relative_intensity": 22, "raman_active": false, "kinetic_energy": "Ba 51%, Sr 29%, P 18%"}, {"frequency_cm-1": 133, "symmetry": "A2′", "relative_intensity": null, "raman_active": false, "kinetic_energy": "Sr 77%, Ba 23%"}, {"frequency_cm-1": 136, "symmetry": "A1′", "relative_intensity": null, "raman_active": true, "kinetic_energy": "Sr 73%, Ba 27%"}, {"frequency_cm-1": 141, "symmetry": "E′ (⊥ c)", "relative_intensity": 40, "raman_active": true, "kinetic_energy": "As 67%, Sr 25%", "motion": "shifts As₂ groups"}, {"frequency_cm-1": 143, "symmetry": "A2″ (∥ c)", "relative_intensity": 70, "raman_active": false, "kinetic_energy": "P 65%, Sr 34%", "motion": "shifts P₂ groups"}, {"frequency_cm-1": 151, "symmetry": "E′ (⊥ c)", "relative_intensity": 67, "raman_active": true, "kinetic_energy": "As 50%, Sr 49%"}, {"frequency_cm-1": 186, "symmetry": "E″", "relative_intensity": null, "raman_active": true, "kinetic_energy": "P 98%", "motion": "turns P₂ groups"}, {"frequency_cm-1": 199, "symmetry": "E′ (⊥ c)", "relative_intensity": 100, "raman_active": true, "kinetic_energy": "P 88%", "motion": "shifts P₂ groups"}, {"frequency_cm-1": 239, "symmetry": "A2′", "relative_intensity": null, "raman_active": false, "kinetic_energy": "As 97%", "motion": "stretches As–As"}, {"frequency_cm-1": 241, "symmetry": "A1′", "relative_intensity": null, "raman_active": true, "kinetic_energy": "As 99%", "motion": "stretches As–As"}, {"frequency_cm-1": 362, "symmetry": "A1′", "relative_intensity": null, "raman_active": true, "kinetic_energy": "P 100%", "motion": "stretches P–P"}]}, "ground_state": {"method": "r²SCAN+rVV10", "program": "dft", "energy_above_hull_meV_per_atom": 19, "magnetic_order": "none"}, "notes_on_the_results": {"notes": ["The Born charges, as means over directions and each element's atoms, are 2.34 for Ba, 2.07 for Sr, −2.19 for As and −2.22 for P.", "The remaining notes are on the crystal's structure and ground state.", "At its size, the gap in r²SCAN+rVV10 is typically 20 to 40% too narrow, by our tests, and can be under half the real one."]}, "run_times": {"this_property": ["r²SCAN+rVV10 finite-difference Γ-point phonons with their ground state (12 atoms, 80 k-points): 61 s on 16 vCPUs (AMD EPYC).", "r²SCAN DFPT permittivity and Born charges with their ground state (12 atoms, 80 k-points, 252-point k-mesh for the density and further k-points of its own for the field's response): 62 s on 16 vCPUs (AMD EPYC).", "Together these used 33 vCPU-minutes."]}}